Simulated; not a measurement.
{"formula": "MnTi4Se8", "space_group": "C2/m", "property": "magnetic ground state among collinear orders", "method": {"name": "r²SCAN", "program": "dft", "known_error": "On metals of V to Ni other than oxides and halides in our tests, it told rightly whether a magnet has a net moment or is an antiferromagnet in 82 of 96, made strong magnets' net moments 14% too large on average, and gave moments to 13 of 22 that have no magnetic order. Its competing phases and elements may have used any of our builds. Put on one zero, their energies agreed within 0.13 meV per atom in nine of ten, but about one magnetic run in fifty ended in another state."}, "notes": ["The moments are spins alone, and a site's is that within a sphere whose radius is about 0.4 of its atom's shortest bond.", "A label such as Ti1 counts that element's sites, in the structure's order.", "Moments that are too large can reverse the polarisation's sign, as they do in iron.", "In our tests r²SCAN made most magnetic metals' net moments too large, a few by over half. A weak moment can be several times too large, and even a large one may not be real.", "Without a U, r²SCAN can turn an insulating sulfide or selenide with moments into a metal, as r²SCAN did GaV₄S₈ in our tests, though most such metals had no gap in HSE06 either."], "caution": "Some of these results are doubtful; see the notes after them.", "values": {"magnetic_order": "ferrimagnetic", "kind_of_order_is_decided_in_this_method": true, "net_moment_μB_per_formula_unit": 3.08, "magnetisation_T": 0.13, "site_moments_μB": {"Mn": 4.18, "Ti1": -0.27, "Ti2": -0.36, "Se1": 0.03, "Se3": 0.03}, "spin_polarisation_at_fermi_level_percent": -73, "list_of_orders": [{"order": "parallel spins on Mn with Ti1 and Ti2 opposed", "energy_meV_per_magnetic_atom": 0}, {"order": "spins opposed in 1/5 of the Mn–Mn pairs at 7.20 Å (0.3 μB on only 3/4 of the Ti)", "energy_meV_per_magnetic_atom": 8.7}, {"order": "spins opposed in 2/5 of the Mn–Mn pairs at 7.20 Å (0.3 μB on only half of the Ti)", "energy_meV_per_magnetic_atom": 28}, {"order": "spins opposed in 3/5 of the Mn–Mn pairs at 7.20 Å", "energy_meV_per_magnetic_atom": 29}]}, "structure": {"cell": {"a": 12.456, "b": 7.213, "c": 8.767, "beta": 134.7}, "sites": [["Mn", "2a", 0, 0, 0], ["Ti", "4h", 0, 0.2625, 0.5], ["Ti", "4i", 0.2552, 0, 0.0085], ["Se", "4i", 0.0348, 0, 0.3338], ["Se", "4i", 0.4603, 0, 0.6682], ["Se", "8j", 0.212, 0.2518, 0.1704]], "relaxed_in": "r²SCAN", "starting_structure": "a calculated one, made by putting other elements into a structure from the Materials Project or the Crystallography Open Database and relaxing it with the learned potential PET-OMat"}, "ground_state": {"method": "r²SCAN", "program": "dft", "energy_above_hull_meV_per_atom": 0}, "notes_on_the_results": {"notes": ["By their coarse meshes of k-points, the list's energies can be several meV off.", "The polarisation is averaged over about 0.1 eV, and is negative since it favours the minority spin.", "This is the lowest state found from seven collinear starts. The list's distances and energies, per Mn, are from rougher runs with fewer k-points, on the structure relaxed from parallel spins. With the two compared states relaxed and with the full k-points, the best other state whose large spins aren't parallel lies 4.1 meV per Mn higher. The best other state turns over less often than the simplest orders do, as with two layers up and two down, or unevenly, as with one spin in four. Against parallel spins, the lowest of the simplest lies at +22 meV per Mn with the full k-points. The list leaves out further states, from +50 up."]}}